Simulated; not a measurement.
{"material": "amorphous Y₀.₆In₀.₄O₁.₅ on 4H-SiC", "family": "amorphous insulators on GaN and silicon carbide", "design": {"channel": "4H-SiC", "host": "Y", "guest": "In", "share": 0.4, "nitrogen": 0}, "what": "one periodic stack of amorphous Y₀.₆In₀.₄O₁.₅ and 4H-SiC(0001), with two interfaces", "formula": "In16Y24C120H24O72Si120", "method": "Quenched from the melt with the learned potential PET-MAD, and partly relaxed in r²SCAN with the channel's inner planes held. The barriers use this stack's line-up, HSE06 edges for the channel, and dielectric-dependent PBE0 edges for the vibrating glass. The channel is two mirrored halves, whose backs are capped with hydrogen and face each other across a gap.", "check_against_measurements": {"summary": "Barriers for holes were compared with 18 photoemission values from three groups, mostly of simple oxides on GaN. A change of insulator within one group's values was 0.63 eV off, against 1.03 eV for predicting no change, but among the metal oxides alone it was hardly better than predicting no change. Barriers for electrons failed the same check (1.6 eV off, no better than no change), and oxynitrides, the interface's own dipole and the other properties are unchecked.", "properties": {"barrier for holes": {"bar": "missed, with an error in a change of 0.63 eV, where 0.5 was allowed and predicting no change gives 1.03", "least_change_taken_as_resolved": "0.65 eV"}}, "failed": {"barrier for electrons": "an error in a change of 1.63 eV, against a bar of 0.50 and 1.60 for predicting no change"}}, "known_limit": "Against 12 measured cases on GaN and SiC, ten of this method's conduction edges were within about 0.8 eV, as often high as low. MgO's was about 3 eV too low, and that of an oxide of Al and Ti 1.5 eV too high. So a change in the barrier for electrons between insulators was no better than predicting none.", "caveats": ["By our own rule, a cell is partly crystallised if its cations' strongest Bragg peak is over half a perfect crystal's. Glassy ones have 0.15 to 0.4 of it, and some lie between.", "The hybrid's gaps of these glasses can miss those of real films by about 2 eV either way. Silica's is 9.9 eV against a measured 8.9 (Afanas'ev and Stesmans, 2000), and MgO's barriers on GaN are 2.3 eV for holes and 0.1 for electrons, against a measured 1.2 and 2.8 (Supardan and colleagues, 2019)."], "quench_ps": 13.8, "partly_crystallised": false, "strongest_bragg_peak_of_the_cations": 0.306, "barriers_ev": {"electrons": -1.221, "holes": 2.31}, "r2scan_gap_at_one_k_point_ev": 0.049, "largest_force_left_ev_angstrom": 0.081, "structure_from_learned_potential": {"lattice_angstrom": [[9.228, 5.328, 0.0], [-9.228, 5.328, 0.0], [0.0, 0.0, 46.948]], "sites_fractional": [["Si", 0.0012, 0.5062, 0.5842], ["Si", 0.1683, 0.8414, 0.585], ["Si", 0.9983, 0.0048, 0.5858], ["Si", 0.1654, 0.3377, 0.5849], ["Si", 0.3313, 0.6711, 0.5844], ["Si", 0.33, 0.172, 0.5824], ["Si", 0.5029, 0.5029, 0.5847], ["Si", 0.6641, 0.8348, 0.5836], ["Si", 0.5006, 0.0048, 0.5833], ["Si", 0.6662, 0.3369, 0.5845], ["Si", 0.8353, 0.6723, 0.5845], ["Si", 0.8353, 0.1731, 0.5826], ["C", 0.1664, 0.6721, 0.5706], ["C", 0.334, 0.0054, 0.5702], ["C", 0.163, 0.1709, 0.5703], ["C", 0.3341, 0.5035, 0.5716], ["C", 0.498, 0.8359, 0.5702], ["C", 0.5005, 0.3368, 0.5702], ["C", 0.6671, 0.6697, 0.5704], ["C", 0.8319, 0.0028, 0.5708], ["C", 0.6675, 0.1713, 0.5701], ["C", 0.8334, 0.5031, 0.5709], ["C", 0.0011, 0.8395, 0.5712], ["C", 0.0019, 0.3397, 0.5703], ["Si", 0.1665, 0.6677, 0.5305], ["Si", 0.3332, 0.0005, 0.5302], ["Si", 0.1655, 0.1672, 0.5304], ["Si", 0.3335, 0.5004, 0.5309], ["Si", 0.4994, 0.8335, 0.5302], ["Si", 0.5003, 0.3342, 0.5302], ["Si", 0.6667, 0.667, 0.5304], ["Si", 0.8333, 0.0001, 0.5305], ["Si", 0.6666, 0.1676, 0.5301], ["Si", 0.8333, 0.5004, 0.5306], ["Si", 0.0002, 0.8346, 0.5309], ["Si", 0.0007, 0.3347, 0.5302], ["C", 0.1667, 0.5, 0.5168], ["C", 0.3333, 0.8333, 0.5168], ["C", 0.1667, 1.0, 0.5168], ["C", 0.3333, 0.3333, 0.5168], ["C", 0.5, 0.6667, 0.5168], ["C", 0.5, 0.1667, 0.5168], ["C", 0.6667, 0.5, 0.5168], ["C", 0.8333, 0.8333, 0.5168], ["C", 0.6667, 1.0, 0.5168], ["C", 0.8333, 0.3333, 0.5168], ["C", 0.0, 0.6667, 0.5168], ["C", 0.0, 0.1667, 0.5168], ["Si", 0.1667, 0.5, 0.4765], ["Si", 0.3333, 0.8333, 0.4765], ["Si", 0.1667, 1.0, 0.4765], ["Si", 0.3333, 0.3333, 0.4765], ["Si", 0.5, 0.6667, 0.4765], ["Si", 0.5, 0.1667, 0.4765], ["Si", 0.6667, 0.5, 0.4765], ["Si", 0.8333, 0.8333, 0.4765], ["Si", 0.6667, 1.0, 0.4765], ["Si", 0.8333, 0.3333, 0.4765], ["Si", 0.0, 0.6667, 0.4765], ["Si", 0.0, 0.1667, 0.4765], ["C", 0.1667, 0.6667, 0.463], ["C", 0.3333, 0.0, 0.463], ["C", 0.1667, 0.1667, 0.463], ["C", 0.3333, 0.5, 0.463], ["C", 0.5, 0.8333, 0.463], ["C", 0.5, 0.3333, 0.463], ["C", 0.6667, 0.6667, 0.463], ["C", 0.8333, 0.0, 0.463], ["C", 0.6667, 0.1667, 0.463], ["C", 0.8333, 0.5, 0.463], ["C", 0.0, 0.8333, 0.463], ["C", 0.0, 0.3333, 0.463], ["Si", 0.1667, 0.6667, 0.4228], ["Si", 0.3333, 0.0, 0.4228], ["Si", 0.1667, 0.1667, 0.4228], ["Si", 0.3333, 0.5, 0.4228], ["Si", 0.5, 0.8333, 0.4228], ["Si", 0.5, 0.3333, 0.4228], ["Si", 0.6667, 0.6667, 0.4228], ["Si", 0.8333, 0.0, 0.4228], ["Si", 0.6667, 0.1667, 0.4228], ["Si", 0.8333, 0.5, 0.4228], ["Si", 0.0, 0.8333, 0.4228], ["Si", 0.0, 0.3333, 0.4228], ["C", 1.0, 0.5, 0.4095], ["C", 0.1667, 0.8333, 0.4095], ["C", 0.0, 0.0, 0.4095], ["C", 0.1667, 0.3333, 0.4095], ["C", 0.3333, 0.6667, 0.4095], ["C", 0.3333, 0.1667, 0.4095], ["C", 0.5, 0.5, 0.4095], ["C", 0.6667, 0.8333, 0.4095], ["C", 0.5, 1.0, 0.4095], ["C", 0.6667, 0.3333, 0.4095], ["C", 0.8333, 0.6667, 0.4095], ["C", 0.8333, 0.1667, 0.4095], ["Si", 1.0, 0.5, 0.3692], ["Si", 0.1667, 0.8333, 0.3692], ["Si", 0.0, 0.0, 0.3692], ["Si", 0.1667, 0.3333, 0.3692], ["Si", 0.3333, 0.6667, 0.3692], ["Si", 0.3333, 0.1667, 0.3692], ["Si", 0.5, 0.5, 0.3692], ["Si", 0.6667, 0.8333, 0.3692], ["Si", 0.5, 1.0, 0.3692], ["Si", 0.6667, 0.3333, 0.3692], ["Si", 0.8333, 0.6667, 0.3692], ["Si", 0.8333, 0.1667, 0.3692], ["C", 0.1667, 0.6667, 0.3558], ["C", 0.3333, 0.0, 0.3558], ["C", 0.1667, 0.1667, 0.3558], ["C", 0.3333, 0.5, 0.3558], ["C", 0.5, 0.8333, 0.3558], ["C", 0.5, 0.3333, 0.3558], ["C", 0.6667, 0.6667, 0.3558], ["C", 0.8333, 0.0, 0.3558], ["C", 0.6667, 0.1667, 0.3558], ["C", 0.8333, 0.5, 0.3558], ["C", 0.0, 0.8333, 0.3558], ["C", 0.0, 0.3333, 0.3558], ["H", 0.1667, 0.6667, 0.333], ["H", 0.3333, 0.0, 0.333], ["H", 0.1667, 0.1667, 0.333], ["H", 0.3333, 0.5, 0.333], ["H", 0.5, 0.8333, 0.333], ["H", 0.5, 0.3333, 0.333], ["H", 0.6667, 0.6667, 0.333], ["H", 0.8333, 0.0, 0.333], ["H", 0.6667, 0.1667, 0.333], ["H", 0.8333, 0.5, 0.333], ["H", 0.0, 0.8333, 0.333], ["H", 0.0, 0.3333, 0.333], ["Si", 0.9966, 0.5019, 0.9994], ["Si", 0.1652, 0.8323, 0.9988], ["Si", 0.001, 0.9996, 0.9989], ["Si", 0.1628, 0.3305, 0.0007], ["Si", 0.3294, 0.663, 0.9991], ["Si", 0.3315, 0.168, 0.9989], ["Si", 0.4973, 0.5004, 0.0011], ["Si", 0.6629, 0.8335, 0.998], ["Si", 0.4936, 0.0008, 0.9984], ["Si", 0.6653, 0.3332, 0.9987], ["Si", 0.8304, 0.6676, 0.9991], ["Si", 0.8281, 0.1621, 0.9992], ["C", 0.1652, 0.6659, 0.0132], ["C", 0.3301, 0.0005, 0.0135], ["C", 0.1646, 0.166, 0.0138], ["C", 0.3298, 0.4984, 0.014], ["C", 0.4966, 0.8329, 0.0125], ["C", 0.4992, 0.3336, 0.0134], ["C", 0.6644, 0.6686, 0.0134], ["C", 0.8313, 0.9978, 0.0128], ["C", 0.6634, 0.1655, 0.0127], ["C", 0.8304, 0.501, 0.0133], ["C", 0.9981, 0.8319, 0.0132], ["C", 0.9953, 0.3319, 0.0132], ["Si", 0.1666, 0.6668, 0.0531], ["Si", 0.3328, 0.0001, 0.053], ["Si", 0.1663, 0.1662, 0.0533], ["Si", 0.3327, 0.4999, 0.0536], ["Si", 0.4995, 0.8334, 0.0527], ["Si", 0.5, 0.333, 0.0532], ["Si", 0.6667, 0.6676, 0.0532], ["Si", 0.8329, 0.9993, 0.0528], ["Si", 0.6659, 0.1664, 0.0528], ["Si", 0.8328, 0.5003, 0.0531], ["Si", 0.9998, 0.833, 0.053], ["Si", 0.9988, 0.3329, 0.0532], ["C", 0.1667, 0.5, 0.0669], ["C", 0.3333, 0.8333, 0.0669], ["C", 0.1667, 1.0, 0.0669], ["C", 0.3333, 0.3333, 0.0669], ["C", 0.5, 0.6667, 0.0669], ["C", 0.5, 0.1667, 0.0669], ["C", 0.6667, 0.5, 0.0669], ["C", 0.8333, 0.8333, 0.0669], ["C", 0.6667, 1.0, 0.0669], ["C", 0.8333, 0.3333, 0.0669], ["C", 0.0, 0.6667, 0.0669], ["C", 0.0, 0.1667, 0.0669], ["Si", 0.1667, 0.5, 0.1073], ["Si", 0.3333, 0.8333, 0.1073], ["Si", 0.1667, 1.0, 0.1073], ["Si", 0.3333, 0.3333, 0.1073], ["Si", 0.5, 0.6667, 0.1073], ["Si", 0.5, 0.1667, 0.1073], ["Si", 0.6667, 0.5, 0.1073], ["Si", 0.8333, 0.8333, 0.1073], ["Si", 0.6667, 1.0, 0.1073], ["Si", 0.8333, 0.3333, 0.1073], ["Si", 0.0, 0.6667, 0.1073], ["Si", 0.0, 0.1667, 0.1073], ["C", 0.1667, 0.6667, 0.1207], ["C", 0.3333, 0.0, 0.1207], ["C", 0.1667, 0.1667, 0.1207], ["C", 0.3333, 0.5, 0.1207], ["C", 0.5, 0.8333, 0.1207], ["C", 0.5, 0.3333, 0.1207], ["C", 0.6667, 0.6667, 0.1207], ["C", 0.8333, 0.0, 0.1207], ["C", 0.6667, 0.1667, 0.1207], ["C", 0.8333, 0.5, 0.1207], ["C", 0.0, 0.8333, 0.1207], ["C", 0.0, 0.3333, 0.1207], ["Si", 0.1667, 0.6667, 0.1609], ["Si", 0.3333, 0.0, 0.1609], ["Si", 0.1667, 0.1667, 0.1609], ["Si", 0.3333, 0.5, 0.1609], ["Si", 0.5, 0.8333, 0.1609], ["Si", 0.5, 0.3333, 0.1609], ["Si", 0.6667, 0.6667, 0.1609], ["Si", 0.8333, 0.0, 0.1609], ["Si", 0.6667, 0.1667, 0.1609], ["Si", 0.8333, 0.5, 0.1609], ["Si", 0.0, 0.8333, 0.1609], ["Si", 0.0, 0.3333, 0.1609], ["C", 1.0, 0.5, 0.1742], ["C", 0.1667, 0.8333, 0.1742], ["C", 0.0, 0.0, 0.1742], ["C", 0.1667, 0.3333, 0.1742], ["C", 0.3333, 0.6667, 0.1742], ["C", 0.3333, 0.1667, 0.1742], ["C", 0.5, 0.5, 0.1742], ["C", 0.6667, 0.8333, 0.1742], ["C", 0.5, 1.0, 0.1742], ["C", 0.6667, 0.3333, 0.1742], ["C", 0.8333, 0.6667, 0.1742], ["C", 0.8333, 0.1667, 0.1742], ["Si", 1.0, 0.5, 0.2145], ["Si", 0.1667, 0.8333, 0.2145], ["Si", 0.0, 0.0, 0.2145], ["Si", 0.1667, 0.3333, 0.2145], ["Si", 0.3333, 0.6667, 0.2145], ["Si", 0.3333, 0.1667, 0.2145], ["Si", 0.5, 0.5, 0.2145], ["Si", 0.6667, 0.8333, 0.2145], ["Si", 0.5, 1.0, 0.2145], ["Si", 0.6667, 0.3333, 0.2145], ["Si", 0.8333, 0.6667, 0.2145], ["Si", 0.8333, 0.1667, 0.2145], ["C", 0.1667, 0.6667, 0.228], ["C", 0.3333, 0.0, 0.228], ["C", 0.1667, 0.1667, 0.228], ["C", 0.3333, 0.5, 0.228], ["C", 0.5, 0.8333, 0.228], ["C", 0.5, 0.3333, 0.228], ["C", 0.6667, 0.6667, 0.228], ["C", 0.8333, 0.0, 0.228], ["C", 0.6667, 0.1667, 0.228], ["C", 0.8333, 0.5, 0.228], ["C", 0.0, 0.8333, 0.228], ["C", 0.0, 0.3333, 0.228], ["H", 0.1667, 0.6667, 0.2507], ["H", 0.3333, 0.0, 0.2507], ["H", 0.1667, 0.1667, 0.2507], ["H", 0.3333, 0.5, 0.2507], ["H", 0.5, 0.8333, 0.2507], ["H", 0.5, 0.3333, 0.2507], ["H", 0.6667, 0.6667, 0.2507], ["H", 0.8333, 0.0, 0.2507], ["H", 0.6667, 0.1667, 0.2507], ["H", 0.8333, 0.5, 0.2507], ["H", 0.0, 0.8333, 0.2507], ["H", 0.0, 0.3333, 0.2507], ["O", 0.5868, 0.7462, 0.7319], ["O", 0.0451, 0.9556, 0.8214], ["Y", 0.705, 0.0517, 0.829], ["Y", 0.5371, 0.1202, 0.7655], ["In", 0.6525, 0.2049, 0.7028], ["O", 0.0959, 0.5903, 0.7351], ["O", 0.9692, 0.9882, 0.7271], ["Y", 0.6121, 0.7078, 0.8756], ["Y", 0.9646, 0.4299, 0.773], ["O", 0.8119, 0.5016, 0.8003], ["O", 0.8423, 0.6766, 0.6186], ["O", 0.3273, 0.1719, 0.9649], ["In", 0.6413, 0.4795, 0.9411], ["In", 0.6468, 0.3248, 0.8219], ["O", 0.927, 0.1529, 0.8457], ["Y", 0.9026, 0.151, 0.7165], ["O", 0.4954, 0.2978, 0.789], ["Y", 0.468, 0.8301, 0.9368], ["O", 0.1681, 0.2036, 0.7962], ["In", 0.9807, 0.3292, 0.9452], ["O", 0.4932, 0.5034, 0.9666], ["O", 0.3367, 0.3905, 0.7254], ["O", 0.8349, 0.7369, 0.8535], ["O", 0.9954, 0.0158, 0.6204], ["O", 0.2536, 0.2156, 0.8532], ["Y", 0.2792, 0.0898, 0.8151], ["O", 0.3364, 0.6634, 0.6795], ["O", 0.1052, 0.664, 0.7903], ["O", 0.5122, 0.8389, 0.846], ["O", 0.0354, 0.5012, 0.6775], ["O", 0.8192, 0.3454, 0.7319], ["In", 0.3822, 0.9247, 0.8677], ["O", 0.0881, 0.2638, 0.6792], ["O", 0.7375, 0.6337, 0.9088], ["O", 0.0102, 0.5103, 0.6195], ["O", 0.7267, 0.2119, 0.7959], ["In", 0.8485, 0.5801, 0.8795], ["O", 0.4008, 0.0775, 0.8973], ["O", 0.2111, 0.5278, 0.8535], ["In", 0.2109, 0.7963, 0.7565], ["O", 0.4819, 0.5939, 0.7882], ["O", 0.6631, 0.8612, 0.6783], ["O", 0.2193, 0.834, 0.8364], ["O", 0.3213, 0.1781, 0.6169], ["O", 0.2835, 0.1362, 0.6753], ["O", 0.7172, 0.5547, 0.7298], ["Y", 0.291, 0.6845, 0.8177], ["O", 0.1565, 0.3365, 0.6204], ["Y", 0.4946, 0.6606, 0.6474], ["Y", 0.8463, 0.8531, 0.9343], ["O", 0.8927, 0.6729, 0.6798], ["O", 0.6607, 0.8378, 0.963], ["Y", 0.2342, 0.9997, 0.9345], ["O", 0.333, 0.652, 0.9643], ["O", 0.8135, 0.1943, 0.677], ["O", 0.6508, 0.8316, 0.6183], ["O", 0.4226, 0.8685, 0.7779], ["O", 0.8254, 0.1542, 0.9644], ["O", 0.6522, 0.0505, 0.7331], ["O", 0.1602, 0.3322, 0.9661], ["In", 0.1234, 0.5836, 0.8883], ["O", 0.993, 0.5032, 0.9651], ["O", 0.4966, 0.111, 0.8369], ["Y", 0.6836, 0.0163, 0.6459], ["O", 0.6583, 0.335, 0.6195], ["O", 0.2327, 0.003, 0.7683], ["Y", 0.2811, 0.3891, 0.7711], ["In", 0.72, 0.5263, 0.6474], ["Y", 0.4852, 0.8563, 0.7064], ["In", 0.5207, 0.4115, 0.7073], ["Y", 0.9726, 0.9936, 0.7792], ["O", 0.2812, 0.7869, 0.9034], ["O", 0.1674, 0.8315, 0.9648], ["In", 0.1573, 0.1675, 0.6457], ["O", 0.0475, 0.9497, 0.9064], ["O", 0.0072, 0.9954, 0.9647], ["In", 0.5824, 0.8081, 0.7723], ["O", 0.8402, 0.1827, 0.6174], ["O", 0.668, 0.3353, 0.9643], ["Y", 0.2394, 0.0663, 0.7191], ["O", 0.7598, 0.9619, 0.7934], ["O", 0.3268, 0.6719, 0.6195], ["O", 0.6406, 0.4189, 0.8603], ["O", 0.4805, 0.2109, 0.7276], ["Y", 0.1896, 0.4697, 0.7058], ["O", 0.4665, 0.6632, 0.9091], ["O", 0.5139, 0.506, 0.6195], ["Y", 0.9717, 0.9799, 0.8663], ["Y", 0.6691, 0.5528, 0.7745], ["Y", 0.9737, 0.7281, 0.8173], ["In", 0.4387, 0.2659, 0.8784], ["Y", 0.1685, 0.6909, 0.6482], ["O", 0.8162, 0.6683, 0.9645], ["Y", 0.4648, 0.1581, 0.6463], ["O", 0.6219, 0.3444, 0.6758], ["O", 0.8615, 0.7607, 0.7798], ["O", 0.7665, 0.9095, 0.8914], ["Y", 0.7667, 0.7632, 0.7043], ["O", 0.1804, 0.8486, 0.6194], ["O", 0.5917, 0.5774, 0.6771], ["In", 0.9095, 0.5406, 0.7091], ["O", 0.5101, 0.0148, 0.618], ["O", 0.0626, 0.3141, 0.7448], ["O", 0.1533, 0.4506, 0.7989], ["O", 0.4538, 0.3809, 0.9136], ["In", 0.136, 0.3172, 0.8356], ["O", 0.5167, 0.0248, 0.6749], ["O", 0.2942, 0.8952, 0.7178], ["In", 0.9813, 0.3355, 0.6472], ["O", 0.4817, 0.9966, 0.9642], ["O", 0.1105, 0.4108, 0.9109], ["Y", 0.3281, 0.4665, 0.9335]]}, "structure_after_r2scan": {"lattice_angstrom": [[9.228, 5.328, 0.0], [-9.228, 5.328, 0.0], [0.0, 0.0, 46.948]], "sites_fractional": [["Si", 0.0021, 0.5026, 0.5846], ["Si", 0.1699, 0.8374, 0.5855], ["Si", 0.9995, 0.0019, 0.5859], ["Si", 0.1679, 0.3344, 0.5848], ["Si", 0.3335, 0.6676, 0.5844], ["Si", 0.3328, 0.1686, 0.5824], ["Si", 0.5035, 0.499, 0.5841], ["Si", 0.665, 0.8307, 0.5829], ["Si", 0.5031, 0.0014, 0.5831], ["Si", 0.6672, 0.334, 0.5841], ["Si", 0.8357, 0.6696, 0.5846], ["Si", 0.8364, 0.1708, 0.5826], ["C", 0.1672, 0.6685, 0.571], ["C", 0.335, 0.0015, 0.5704], ["C", 0.1649, 0.1674, 0.5706], ["C", 0.3347, 0.5003, 0.5714], ["C", 0.4988, 0.8326, 0.57], ["C", 0.5011, 0.3332, 0.5699], ["C", 0.6679, 0.6662, 0.57], ["C", 0.8328, 0.0001, 0.5708], ["C", 0.6686, 0.1687, 0.5699], ["C", 0.8346, 0.5008, 0.5712], ["C", 0.0021, 0.8364, 0.5715], ["C", 0.0033, 0.3368, 0.5705], ["Si", 0.1668, 0.6673, 0.5307], ["Si", 0.3336, 0.0, 0.5303], ["Si", 0.166, 0.1668, 0.5304], ["Si", 0.3337, 0.5001, 0.5308], ["Si", 0.4996, 0.8331, 0.5301], ["Si", 0.5007, 0.3337, 0.5301], ["Si", 0.6671, 0.6666, 0.5303], ["Si", 0.8337, 0.9999, 0.5305], ["Si", 0.6671, 0.1674, 0.5301], ["Si", 0.8338, 0.5003, 0.5307], ["Si", 0.0008, 0.8344, 0.531], ["Si", 0.0012, 0.3346, 0.5303], ["C", 0.1667, 0.5, 0.5168], ["C", 0.3333, 0.8333, 0.5168], ["C", 0.1667, 1.0, 0.5168], ["C", 0.3333, 0.3333, 0.5168], ["C", 0.5, 0.6667, 0.5168], ["C", 0.5, 0.1667, 0.5168], ["C", 0.6667, 0.5, 0.5168], ["C", 0.8333, 0.8333, 0.5168], ["C", 0.6667, 1.0, 0.5168], ["C", 0.8333, 0.3333, 0.5168], ["C", 0.0, 0.6667, 0.5168], ["C", 0.0, 0.1667, 0.5168], ["Si", 0.1667, 0.5, 0.4765], ["Si", 0.3333, 0.8333, 0.4765], ["Si", 0.1667, 1.0, 0.4765], ["Si", 0.3333, 0.3333, 0.4765], ["Si", 0.5, 0.6667, 0.4765], ["Si", 0.5, 0.1667, 0.4765], ["Si", 0.6667, 0.5, 0.4765], ["Si", 0.8333, 0.8333, 0.4765], ["Si", 0.6667, 1.0, 0.4765], ["Si", 0.8333, 0.3333, 0.4765], ["Si", 0.0, 0.6667, 0.4765], ["Si", 0.0, 0.1667, 0.4765], ["C", 0.1667, 0.6667, 0.463], ["C", 0.3333, 0.0, 0.463], ["C", 0.1667, 0.1667, 0.463], ["C", 0.3333, 0.5, 0.463], ["C", 0.5, 0.8333, 0.463], ["C", 0.5, 0.3333, 0.463], ["C", 0.6667, 0.6667, 0.463], ["C", 0.8333, 0.0, 0.463], ["C", 0.6667, 0.1667, 0.463], ["C", 0.8333, 0.5, 0.463], ["C", 0.0, 0.8333, 0.463], ["C", 0.0, 0.3333, 0.463], ["Si", 0.1667, 0.6667, 0.4228], ["Si", 0.3333, 0.0, 0.4228], ["Si", 0.1667, 0.1667, 0.4228], ["Si", 0.3333, 0.5, 0.4228], ["Si", 0.5, 0.8333, 0.4228], ["Si", 0.5, 0.3333, 0.4228], ["Si", 0.6667, 0.6667, 0.4228], ["Si", 0.8333, 0.0, 0.4228], ["Si", 0.6667, 0.1667, 0.4228], ["Si", 0.8333, 0.5, 0.4228], ["Si", 0.0, 0.8333, 0.4228], ["Si", 0.0, 0.3333, 0.4228], ["C", 1.0, 0.5, 0.4095], ["C", 0.1667, 0.8333, 0.4095], ["C", 0.0, 0.0, 0.4095], ["C", 0.1667, 0.3333, 0.4095], ["C", 0.3333, 0.6667, 0.4095], ["C", 0.3333, 0.1667, 0.4095], ["C", 0.5, 0.5, 0.4095], ["C", 0.6667, 0.8333, 0.4095], ["C", 0.5, 1.0, 0.4095], ["C", 0.6667, 0.3333, 0.4095], ["C", 0.8333, 0.6667, 0.4095], ["C", 0.8333, 0.1667, 0.4095], ["Si", 1.0, 0.5, 0.3692], ["Si", 0.1667, 0.8333, 0.3692], ["Si", 0.0, 0.0, 0.3692], ["Si", 0.1667, 0.3333, 0.3692], ["Si", 0.3333, 0.6667, 0.3692], ["Si", 0.3333, 0.1667, 0.3692], ["Si", 0.5, 0.5, 0.3692], ["Si", 0.6667, 0.8333, 0.3692], ["Si", 0.5, 1.0, 0.3692], ["Si", 0.6667, 0.3333, 0.3692], ["Si", 0.8333, 0.6667, 0.3692], ["Si", 0.8333, 0.1667, 0.3692], ["C", 0.1667, 0.6667, 0.3558], ["C", 0.3333, 0.0, 0.3558], ["C", 0.1667, 0.1667, 0.3558], ["C", 0.3333, 0.5, 0.3558], ["C", 0.5, 0.8333, 0.3558], ["C", 0.5, 0.3333, 0.3558], ["C", 0.6667, 0.6667, 0.3558], ["C", 0.8333, 0.0, 0.3558], ["C", 0.6667, 0.1667, 0.3558], ["C", 0.8333, 0.5, 0.3558], ["C", 0.0, 0.8333, 0.3558], ["C", 0.0, 0.3333, 0.3558], ["H", 0.1667, 0.6667, 0.333], ["H", 0.3333, 0.0, 0.333], ["H", 0.1667, 0.1667, 0.333], ["H", 0.3333, 0.5, 0.333], ["H", 0.5, 0.8333, 0.333], ["H", 0.5, 0.3333, 0.333], ["H", 0.6667, 0.6667, 0.333], ["H", 0.8333, 0.0, 0.333], ["H", 0.6667, 0.1667, 0.333], ["H", 0.8333, 0.5, 0.333], ["H", 0.0, 0.8333, 0.333], ["H", 0.0, 0.3333, 0.333], ["Si", 0.9991, 0.5017, 0.9988], ["Si", 0.165, 0.8324, 0.9983], ["Si", 0.0028, 0.002, 0.9992], ["Si", 0.1668, 0.3319, 0.0006], ["Si", 0.3334, 0.6631, 0.9983], ["Si", 0.3338, 0.1678, 0.9986], ["Si", 0.5004, 0.4999, 0.001], ["Si", 0.6697, 0.834, 0.998], ["Si", 0.4945, 0.9983, 0.9976], ["Si", 0.6675, 0.3316, 0.9988], ["Si", 0.8327, 0.6663, 0.9996], ["Si", 0.8308, 0.1631, 0.9988], ["C", 0.1667, 0.665, 0.0125], ["C", 0.33, 0.9981, 0.0131], ["C", 0.1665, 0.1657, 0.0138], ["C", 0.3319, 0.498, 0.0139], ["C", 0.499, 0.8316, 0.0119], ["C", 0.4999, 0.3315, 0.0134], ["C", 0.6656, 0.6668, 0.0136], ["C", 0.8322, 0.998, 0.0132], ["C", 0.6626, 0.1621, 0.0124], ["C", 0.8316, 0.4985, 0.0133], ["C", 0.9978, 0.8313, 0.0134], ["C", 0.9969, 0.3309, 0.013], ["Si", 0.1674, 0.6671, 0.0528], ["Si", 0.3334, 0.0003, 0.053], ["Si", 0.1673, 0.1668, 0.0535], ["Si", 0.3335, 0.5004, 0.0536], ["Si", 0.5004, 0.8337, 0.0526], ["Si", 0.5005, 0.3331, 0.0533], ["Si", 0.6673, 0.6677, 0.0534], ["Si", 0.8335, 0.0, 0.0531], ["Si", 0.6661, 0.166, 0.0528], ["Si", 0.8335, 0.5003, 0.0532], ["Si", 0.0003, 0.8335, 0.0532], ["Si", 0.9996, 0.3333, 0.0531], ["C", 0.1667, 0.5, 0.0669], ["C", 0.3333, 0.8333, 0.0669], ["C", 0.1667, 1.0, 0.0669], ["C", 0.3333, 0.3333, 0.0669], ["C", 0.5, 0.6667, 0.0669], ["C", 0.5, 0.1667, 0.0669], ["C", 0.6667, 0.5, 0.0669], ["C", 0.8333, 0.8333, 0.0669], ["C", 0.6667, 1.0, 0.0669], ["C", 0.8333, 0.3333, 0.0669], ["C", 0.0, 0.6667, 0.0669], ["C", 0.0, 0.1667, 0.0669], ["Si", 0.1667, 0.5, 0.1073], ["Si", 0.3333, 0.8333, 0.1073], ["Si", 0.1667, 1.0, 0.1073], ["Si", 0.3333, 0.3333, 0.1073], ["Si", 0.5, 0.6667, 0.1073], ["Si", 0.5, 0.1667, 0.1073], ["Si", 0.6667, 0.5, 0.1073], ["Si", 0.8333, 0.8333, 0.1073], ["Si", 0.6667, 1.0, 0.1073], ["Si", 0.8333, 0.3333, 0.1073], ["Si", 0.0, 0.6667, 0.1073], ["Si", 0.0, 0.1667, 0.1073], ["C", 0.1667, 0.6667, 0.1207], ["C", 0.3333, 0.0, 0.1207], ["C", 0.1667, 0.1667, 0.1207], ["C", 0.3333, 0.5, 0.1207], ["C", 0.5, 0.8333, 0.1207], ["C", 0.5, 0.3333, 0.1207], ["C", 0.6667, 0.6667, 0.1207], ["C", 0.8333, 0.0, 0.1207], ["C", 0.6667, 0.1667, 0.1207], ["C", 0.8333, 0.5, 0.1207], ["C", 0.0, 0.8333, 0.1207], ["C", 0.0, 0.3333, 0.1207], ["Si", 0.1667, 0.6667, 0.1609], ["Si", 0.3333, 0.0, 0.1609], ["Si", 0.1667, 0.1667, 0.1609], ["Si", 0.3333, 0.5, 0.1609], ["Si", 0.5, 0.8333, 0.1609], ["Si", 0.5, 0.3333, 0.1609], ["Si", 0.6667, 0.6667, 0.1609], ["Si", 0.8333, 0.0, 0.1609], ["Si", 0.6667, 0.1667, 0.1609], ["Si", 0.8333, 0.5, 0.1609], ["Si", 0.0, 0.8333, 0.1609], ["Si", 0.0, 0.3333, 0.1609], ["C", 1.0, 0.5, 0.1742], ["C", 0.1667, 0.8333, 0.1742], ["C", 0.0, 0.0, 0.1742], ["C", 0.1667, 0.3333, 0.1742], ["C", 0.3333, 0.6667, 0.1742], ["C", 0.3333, 0.1667, 0.1742], ["C", 0.5, 0.5, 0.1742], ["C", 0.6667, 0.8333, 0.1742], ["C", 0.5, 1.0, 0.1742], ["C", 0.6667, 0.3333, 0.1742], ["C", 0.8333, 0.6667, 0.1742], ["C", 0.8333, 0.1667, 0.1742], ["Si", 1.0, 0.5, 0.2145], ["Si", 0.1667, 0.8333, 0.2145], ["Si", 0.0, 0.0, 0.2145], ["Si", 0.1667, 0.3333, 0.2145], ["Si", 0.3333, 0.6667, 0.2145], ["Si", 0.3333, 0.1667, 0.2145], ["Si", 0.5, 0.5, 0.2145], ["Si", 0.6667, 0.8333, 0.2145], ["Si", 0.5, 1.0, 0.2145], ["Si", 0.6667, 0.3333, 0.2145], ["Si", 0.8333, 0.6667, 0.2145], ["Si", 0.8333, 0.1667, 0.2145], ["C", 0.1667, 0.6667, 0.228], ["C", 0.3333, 0.0, 0.228], ["C", 0.1667, 0.1667, 0.228], ["C", 0.3333, 0.5, 0.228], ["C", 0.5, 0.8333, 0.228], ["C", 0.5, 0.3333, 0.228], ["C", 0.6667, 0.6667, 0.228], ["C", 0.8333, 0.0, 0.228], ["C", 0.6667, 0.1667, 0.228], ["C", 0.8333, 0.5, 0.228], ["C", 0.0, 0.8333, 0.228], ["C", 0.0, 0.3333, 0.228], ["H", 0.1667, 0.6667, 0.2507], ["H", 0.3333, 0.0, 0.2507], ["H", 0.1667, 0.1667, 0.2507], ["H", 0.3333, 0.5, 0.2507], ["H", 0.5, 0.8333, 0.2507], ["H", 0.5, 0.3333, 0.2507], ["H", 0.6667, 0.6667, 0.2507], ["H", 0.8333, 0.0, 0.2507], ["H", 0.6667, 0.1667, 0.2507], ["H", 0.8333, 0.5, 0.2507], ["H", 0.0, 0.8333, 0.2507], ["H", 0.0, 0.3333, 0.2507], ["O", 0.5902, 0.7257, 0.73], ["O", 0.078, 0.944, 0.8221], ["Y", 0.7396, 0.0362, 0.828], ["Y", 0.5936, 0.1259, 0.7645], ["In", 0.6717, 0.1913, 0.7018], ["O", 0.1108, 0.5769, 0.7356], ["O", 0.9798, 0.9681, 0.7264], ["Y", 0.6407, 0.7014, 0.8763], ["Y", 0.9918, 0.4182, 0.7738], ["O", 0.8428, 0.4898, 0.8022], ["O", 0.8392, 0.6738, 0.6189], ["O", 0.331, 0.1674, 0.9645], ["In", 0.65, 0.4767, 0.9416], ["In", 0.6798, 0.3094, 0.8228], ["O", 0.9597, 0.1369, 0.8451], ["Y", 0.9254, 0.136, 0.7161], ["O", 0.5314, 0.2838, 0.7892], ["Y", 0.4946, 0.8244, 0.9367], ["O", 0.1998, 0.1922, 0.7958], ["In", 0.9887, 0.3281, 0.9449], ["O", 0.4993, 0.5003, 0.9665], ["O", 0.3482, 0.3651, 0.7245], ["O", 0.8647, 0.725, 0.854], ["O", 0.9958, 0.0115, 0.6206], ["O", 0.2918, 0.2065, 0.8517], ["Y", 0.3114, 0.0779, 0.8139], ["O", 0.3457, 0.6511, 0.6793], ["O", 0.137, 0.6514, 0.7909], ["O", 0.5466, 0.8243, 0.8461], ["O", 0.0458, 0.4867, 0.6784], ["O", 0.8238, 0.3307, 0.7348], ["In", 0.4195, 0.9164, 0.8669], ["O", 0.1052, 0.2552, 0.679], ["O", 0.7591, 0.6218, 0.9087], ["O", 0.0105, 0.5042, 0.6201], ["O", 0.7743, 0.208, 0.7964], ["In", 0.8729, 0.5676, 0.8806], ["O", 0.4409, 0.0717, 0.8964], ["O", 0.2413, 0.5154, 0.8535], ["In", 0.2333, 0.7865, 0.7568], ["O", 0.5088, 0.5836, 0.7873], ["O", 0.6724, 0.846, 0.677], ["O", 0.2522, 0.8196, 0.8368], ["O", 0.3288, 0.1714, 0.6171], ["O", 0.2915, 0.1185, 0.6749], ["O", 0.7326, 0.5459, 0.7306], ["Y", 0.3229, 0.6711, 0.8177], ["O", 0.162, 0.3294, 0.6204], ["Y", 0.5024, 0.649, 0.6468], ["Y", 0.8778, 0.8483, 0.9343], ["O", 0.9041, 0.6559, 0.6801], ["O", 0.6754, 0.8357, 0.9631], ["Y", 0.2774, 0.9974, 0.9343], ["O", 0.3421, 0.6517, 0.9635], ["O", 0.8312, 0.1795, 0.677], ["O", 0.6518, 0.8223, 0.6175], ["O", 0.4527, 0.8674, 0.7764], ["O", 0.8266, 0.1558, 0.9641], ["O", 0.6796, 0.0354, 0.7314], ["O", 0.1668, 0.3339, 0.966], ["In", 0.1498, 0.5792, 0.8869], ["O", 0.9954, 0.5002, 0.9645], ["O", 0.5341, 0.0912, 0.8346], ["Y", 0.693, 0.0049, 0.6449], ["O", 0.6601, 0.3294, 0.6192], ["O", 0.2289, 0.9795, 0.7679], ["Y", 0.3058, 0.3776, 0.7703], ["In", 0.734, 0.5161, 0.6474], ["Y", 0.497, 0.8433, 0.7054], ["In", 0.5397, 0.3994, 0.7078], ["Y", 0.0047, 0.9763, 0.7786], ["O", 0.3139, 0.7798, 0.9025], ["O", 0.158, 0.83, 0.9643], ["In", 0.1663, 0.1566, 0.6453], ["O", 0.0831, 0.9436, 0.9072], ["O", 0.0046, 0.0032, 0.9653], ["In", 0.6049, 0.7967, 0.7702], ["O", 0.8412, 0.1802, 0.6175], ["O", 0.6692, 0.3273, 0.9644], ["Y", 0.2611, 0.0555, 0.7188], ["O", 0.7853, 0.9447, 0.7915], ["O", 0.3316, 0.6654, 0.6196], ["O", 0.67, 0.4015, 0.8611], ["O", 0.5006, 0.1937, 0.7278], ["Y", 0.2061, 0.4574, 0.7054], ["O", 0.4948, 0.6561, 0.9101], ["O", 0.5119, 0.4961, 0.6187], ["Y", 0.0044, 0.9672, 0.8668], ["Y", 0.6976, 0.5404, 0.7762], ["Y", 0.0065, 0.7165, 0.8182], ["In", 0.467, 0.2592, 0.8793], ["Y", 0.1744, 0.6818, 0.6484], ["O", 0.8211, 0.6636, 0.9651], ["Y", 0.4744, 0.1494, 0.646], ["O", 0.6397, 0.3328, 0.6761], ["O", 0.8924, 0.7443, 0.7808], ["O", 0.8004, 0.9017, 0.8919], ["Y", 0.7769, 0.7498, 0.7031], ["O", 0.1816, 0.8396, 0.62], ["O", 0.6007, 0.5614, 0.6765], ["In", 0.9224, 0.526, 0.7104], ["O", 0.5168, 0.0086, 0.6178], ["O", 0.0827, 0.3026, 0.7447], ["O", 0.1835, 0.4384, 0.799], ["O", 0.464, 0.3691, 0.9137], ["In", 0.1672, 0.3036, 0.8351], ["O", 0.5298, 0.0146, 0.6745], ["O", 0.3067, 0.8787, 0.7172], ["In", 0.9919, 0.3266, 0.6469], ["O", 0.4739, 0.9843, 0.9631], ["O", 0.1238, 0.4046, 0.911], ["Y", 0.3376, 0.4578, 0.9331]]}, "definitions": "The barrier for holes is the channel's valence edge less the insulator's, and that for electrons is the insulator's conduction edge less the channel's. By our own rule, the glass's valence edge passes over one filled level for every 20 anions, which in oxides usually puts it 0.2 to 0.7 eV under the highest, and with nitrogen can put it further. Its conduction edge passes over up to as many empty levels that are spread over fewer than ten atoms.", "run_times": ["r²SCAN and HSE06 on the channel's crystal (8 atoms): 8 s on 16 vCPUs (Intel Xeon).", "melt, quench and vibrations of the glass with PET-MAD, 6 runs (105 atoms): 2,393 to 2,905 s each on 4 vCPUs (AMD EPYC).", "r²SCAN relaxation of the glass in the DFT code, 6 runs (105 atoms): 129 to 949 s each on 16 vCPUs (AMD EPYC, Intel Xeon).", "levels of the glass in the DFT code, once with HSE06 and twice with dielectric-dependent PBE0, 6 runs (105 atoms): 216 to 539 s each on 16 vCPUs (AMD EPYC, Intel Xeon).", "melt and quench of the insulator on the channel with PET-MAD, 10 runs (280 atoms): 913 to 1,660 s each on 16 vCPUs (AMD EPYC, Intel Xeon).", "r²SCAN relaxation of the stack in the DFT code, 10 runs (376 atoms): 301 to 794 s each on 16 vCPUs (Intel Xeon)."]}